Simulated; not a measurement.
{"formula": "Ni3(PO4)2", "space_group": "Cmce", "property": "magnetic ordering temperature, exchange couplings and magnons", "method": {"name": "r²SCAN+U (U = 2.4 eV on Ni) fit to collinear orders' energies, with a classical Monte Carlo", "program": "The DFT code and UppASD 6.0.2", "known_error": "On oxides and fluorides with a U it was mostly too low, and came within a quarter of the measured ordering temperature for 7 of 9 in our first test but only 1 of 11 in a second, where it gave 0.1 to 2 times the measured one, and it was far too high for a ferromagnetic iodide."}, "notes": ["These values belong to the calculated collinear order, which may well not be the real one, and another order would have others.", "The couplings are from the energies of collinear orders, with the relaxed crystal held. 25 runs were made, in cells of up to 52 atoms. The k-meshes have 24 to 48 points.", "The model leaves out anisotropy, which can hold a collinear order against a small gain.", "The Curie–Weiss temperature is much rougher than an ordering temperature, and can have the wrong sign where couplings compete.", "A coupling's neighbours are the number of such pairs that an atom of its first site has, on average.", "With the same couplings, quantum spins S would have mean-field and Curie–Weiss temperatures (S + 1)/S times as large as these classical ones.", "With a U the couplings and magnons may still be too strong. Classical spins order too low, which can hide that in the temperature.", "An element's sites are numbered as they come in the structure.", "The remaining notes are on the crystal's structure and ground state.", "In our tests on oxides of divalent Mn or Ni, the gap in r²SCAN with a U was mostly too narrow, by up to 1.8 eV.", "r²SCAN+U can choose the wrong magnetic order, or give one to a crystal that really has none."], "caution": "Some of these results are doubtful; see the notes after them.", "structure": {"cell": {"a": 5.801, "b": 10.952, "c": 7.917}, "sites": [["Ni", "4a", 0, 0, 0], ["Ni", "8e", 0.25, 0.135, 0.25], ["P", "8f", 0, 0.1236, 0.6166], ["O", "8f", 0, 0.0098, 0.7421], ["O", "8f", 0, 0.2407, 0.7241], ["O", "16g", 0.2194, 0.1202, 0.5079]], "relaxed_in": "r²SCAN+U (U = 2.4 eV on Ni)", "starting_structure": "a calculated one from the Alexandria database"}, "values": {"curie_temperature_K": null, "mean_field_temperature_K": null, "curie_weiss_temperature_K": -5.2, "model_keeps_the_order": false, "magnon_bandwidth_meV": null, "mean_spins_with_what_they_induce_μB": {"Ni1": 2.0, "Ni2": 2.0}, "chief_couplings": [{"pair": "Ni1–Ni2", "distance_Å": 2.86, "neighbours": 4, "spins": "half opposed", "J_meV": 1.32}, {"pair": "Ni1–Ni2", "distance_Å": 4.69, "neighbours": 4, "spins": "half opposed", "J_meV": 0.08}, {"pair": "Ni1–Ni2", "distance_Å": 6.23, "neighbours": 4, "spins": "half opposed", "J_meV": -0.06}, {"pair": "Ni2–Ni2", "distance_Å": 2.9, "neighbours": 2, "spins": "parallel", "J_meV": 2.07}, {"pair": "Ni2–Ni2", "distance_Å": 4.94, "neighbours": 2, "spins": "opposed", "J_meV": 0.1}, {"pair": "Ni2–Ni2", "distance_Å": 5.48, "neighbours": 2, "spins": "parallel", "J_meV": -1.23}, {"pair": "Ni2–Ni2", "distance_Å": 5.52, "neighbours": 4, "spins": "opposed", "J_meV": -0.79}, {"pair": "Ni2–Ni2", "distance_Å": 5.73, "neighbours": 2, "spins": "opposed", "J_meV": -2.12}, {"pair": "Ni2–Ni2", "distance_Å": 5.73, "neighbours": 2, "spins": "opposed", "J_meV": -0.16}, {"pair": "Ni2–Ni2", "distance_Å": 5.8, "neighbours": 2, "spins": "parallel", "J_meV": -0.1}, {"pair": "Ni2–Ni2", "distance_Å": 6.2, "neighbours": 4, "spins": "parallel", "J_meV": 0.07}, {"pair": "Ni1–Ni1", "distance_Å": 4.91, "neighbours": 4, "spins": "parallel", "J_meV": 0.12}, {"pair": "Ni1–Ni1", "distance_Å": 5.8, "neighbours": 2, "spins": "parallel", "J_meV": -1.87}]}, "ground_state": {"method": "r²SCAN+U", "program": "dft", "energy_above_hull_meV_per_atom": 23, "magnetic_order": "ferrimagnetic", "kind_of_order_is_decided_in_this_method": false}, "notes_on_the_results": {"notes": ["They are fitted to E = −Σ J e·e over pairs of unit vectors, so a positive J favours parallel spins. There are 16 couplings, out to 6.2 Å, which take in those of longer bonds. Of the couplings, 3 are too small to tell from none, and taken as none. The fit misses the energies by 0.03 meV per spin, where those energies span 8.5 meV per spin. One of the orders lies 0.30 meV per spin below the calculated order.", "All of one atom's couplings add up to: Ni1 −3.27, Ni2 +9.25 meV. In such a sum each counts as positive where it favours this order. In the model, parallel spins lie 3.2 meV per spin above this order, with the structure held.", "Cooled in UppASD, the model ends in a spiral or canted state, 1.5 meV per spin below this order. That gain is 36.5% of the cooled state's energy. In that state the Ni1–Ni2 pairs at 2.86 Å that are opposed in this order have a mean cosine of +0.29, and the Ni1–Ni1 pairs at 5.80 Å that are parallel in this order have a mean cosine of −0.91.", "In a classical Monte Carlo (UppASD) the cooled state orders at 19 K, against 36 K in mean field. Since that state isn't the collinear order that was calculated, neither of its temperatures is given as a value. In a ferrimagnet the Curie–Weiss temperature describes only the susceptibility far above the transition, and says little about the transition itself.", "The remaining notes are on the crystal's structure and ground state.", "The crystal lies 23 meV per atom above another structure of this formula, a measured one (COD 9005770) in space group P2_1/c.", "The magnetic order is undecided, since the lowest states are too close to rank with confidence.", "The gap depends on the order: in r²SCAN+U and on the same k-points, another state, with opposed spins and no net moment, has a gap that is 0.07 eV narrower."]}, "run_times": {"this_property": ["r²SCAN+U single point, 4 runs (26 atoms, 48 k-points, spin-polarised): 40 to 62 s each on 4 vCPUs (Intel Xeon), summing to 3.5 min.", "r²SCAN+U single point, 21 runs (spin-polarised): from 11 s to 36 s (both of those: 52 atoms, 24 k-points) on 16 vCPUs, summing to 8.4 min.", "UppASD, classical Heisenberg Monte Carlo temperature scan with the model's ground state (6 spins and 70 couplings per cell, supercells of some thousands of spins): 39 s on 16 vCPUs (AMD EPYC).", "Together these used 2.7 vCPU-hours."]}}